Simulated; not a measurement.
{"formula": "CaPt6CuB2", "space_group": "P6/mmm", "property": "optical response and colour of a metal", "method": {"name": "r²SCAN", "program": "dft", "known_error": "In our tests on 21 metals, its reflectance near 633 nm missed the measured one by 4 percentage points in the median, but by 19 to 28 in copper, TiN and AuAl₂, and in an earlier test by 38 in VN."}, "notes": ["The spectrum is that of independent particles, without local fields or spin–orbit coupling. The free electrons' damping isn't calculated, but taken as 0.1 eV. The transitions between bands are smeared by 0.1 eV, and their lifetimes, which would smooth peaks and dips, are left out.", "A reflectance is a flat surface's at normal incidence, and the colour is that of its mirror reflection in daylight. They and ε are means over polarisations. The film is free-standing and has that mean ε, and the sunlight is AM1.5G. The sphere is far smaller than the wavelength, and a value for a range is a mean over photon energy.", "The lowest plasmon is taken as the first energy at which ε₁ rises through zero with an ε₂ under 2, or under 5 if that zero is sharp. The strongest peak of energy loss can lie far higher. Over 8 eV ε₁ often grazes zero, so the plasmon can be many eV wide, and another zero could have counted. Its energy hasn't been tested against measurement."], "structure": {"cell": {"a": 5.501, "c": 5.571}, "sites": [["Ca", "1a", 0, 0, 0], ["Pt", "6i", 0.5, 0, 0.2615], ["Cu", "1b", 0, 0, 0.5], ["B", "2c", "1/3", "2/3", 0]], "relaxed_in": "r²SCAN", "starting_structure": "a calculated one, made by putting other elements into a structure from the Materials Project or the Crystallography Open Database and relaxing it with the learned potential PET-OMat"}, "values": {"unscreened_plasma_energy_of_free_electrons_eV": 5.81, "least_unscreened_plasma_energy_over_polarisations_eV": 4.91, "polarisation_of_plasmon_and_onset": "along c", "lowest_plasmon_eV": 17.1, "interband_onset_eV": null, "reflectance_percent": {"450 nm": 57, "550 nm": 61, "633 nm": 62, "650 nm": 63}, "permittivity_at_633_nm": {"ε1": -9.2, "ε2": 19}, "interband_ε2": {"0.5 eV": 23, "0.75 eV": 26, "1 eV": 27, "1.25 eV": 42, "1.5 eV": 39, "2 eV": 18, "3 eV": 11, "5 eV": 6.2}, "plasmonic_quality_−ε1/ε2_at_633_nm": 0.49, "colour_CIELAB": {"L*": 82, "a*": -1, "b*": 3, "C*": 3}, "sunlight_absorbed_by_an_opaque_piece_percent": 35, "daylight_through_a_10_nm_film_percent": 24, "width_of_hyperbolic_range_eV": 0.0, "absorption_of_a_small_sphere_in_water_um2_per_um3": {"400 to 700 nm": 18, "700 to 1350 nm": 3.9}, "mean_interband_ε2_from_800_to_2500_nm": 32}, "ground_state": {"method": "r²SCAN", "program": "dft", "energy_above_hull_meV_per_atom": 48, "magnetic_order": "none"}, "notes_on_the_results": {"notes": ["The free electrons' plasma energy is 5.81 eV (4.9 across c and 7.3 along c). The plasmon is given for light polarised along c, where the crystal conducts best. That polarisation's ε₁ first rises through zero at 1.94 eV, but with an ε₂ of 15 that is too damped to count as a plasmon. The lowest zero that is sharp, or has little loss, is the plasmon at 17.10 eV.", "Up to 8 eV, the mean ε₂ of the transitions between bands has a local peak of 43 at 1.4 eV. For light polarised along c, the ε₂ of the transitions between bands is already over 1 at 0.3 eV, the lowest energy that is looked at, so no onset is given. A clear window, in which it stays under 1 just above the plasmon, is looked for only where the plasmon lies under 5 eV.", "At 633 nm, by axis, ε is −14 + 21i across c and 0.38 + 15i along c. Depending on the polarisation, it reflects 69% across c and 49% along c, a contrast of 21 points by the unrounded values.", "The absorption of a small sphere of it in water has no strong, clear peak between 0.5 and 5 eV, but rises to 67 μm² per μm³ by 5 eV. The sphere's plasmon needs ε₁ near −3.5 and a small ε₂.", "From 4.41 eV to 6.24 eV, ε₁ is negative for one polarisation and positive for another, and that is the widest of several such stretches. But to count as hyperbolic it has to be larger in size than ε₂ in both, and no such range is 0.05 eV wide. Within that stretch it comes nearest at 5.88 eV, where ε is 0.56 + 5.0i across c and −0.60 + 5.2i along c."]}, "run_times": {"this_property": ["r²SCAN single point with independent-particle optics (10 atoms, 8×8×8 k-mesh, 154 bands, k·p interpolation between the k-points): 95 s on 4 vCPUs (AMD EPYC)."]}}